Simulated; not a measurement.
{"formula": "PbCu2O2", "space_group": "C2/c", "property": "relaxed structure and ground state", "method": {"name": "LAK", "program": "VASP 6.6.1", "in_general": "The crystal is relaxed with density functional theory in VASP, a plane-wave PAW code, using LAK, a meta-GGA functional, with spin. DFT starts from a learned potential's guess (PET-MAD or PET-OMat) where that lies near the starting structure, and from the starting structure too where the guess goes far. A few collinear magnetic orders are tried wherever a moment survives, and the relaxation keeps the starting symmetry unless such an order lowers it. All this is at 0 K, for perfectly ordered crystals, without zero-point energy, spin–orbit coupling, a Hubbard U or long-range dispersion forces. VASP gives the energies, forces and stresses, and our own optimiser moves the atoms and the cell, with the stress corrected for the finite cutoff.", "caveats": ["Spin–orbit coupling, which is left out, may narrow or close this gap. In our tests on 186 insulators with lead, pooled over methods from PBE and r²SCAN to hybrids and G₀W₀, it took 0.3 eV off the gap in the median, and up to 1.4."]}, "structure": {"cell": {"a": 8.38, "b": 8.68, "c": 6.063, "beta": 131.58}, "sites": [["Pb", "4e", 0, 0.3657, 0.25], ["Cu", "4a", 0, 0, 0], ["Cu", "4c", 0.25, 0.25, 0], ["O", "8f", 0.1674, 0.1764, 0.2007]], "relaxed_in": "LAK", "starting_structure": "a measured one from the Crystallography Open Database", "before_relaxation": {"space_group": "C2/c", "cell": {"a": 8.222, "b": 8.289, "c": 6.015, "beta": 132.62}, "sites": [["Pb", "4e", 0, 0.3725, 0.25], ["Cu", "4a", 0, 0, 0], ["Cu", "4c", 0.25, 0.25, 0], ["O", "8f", 0.1708, 0.1833, 0.2101]]}}, "values": {"volume_Å3_per_atom": 16.49, "density_g_per_cm3": 7.38, "formation_energy_eV_per_atom": -0.92, "band_gap_eV": 1.07, "least_direct_gap_eV": 1.1, "magnetic_order": "none"}, "measured": ["Measured at an unlisted temperature: a = 8.222 Å, b = 8.289 Å, c = 6.015 Å and β = 132.62° (Szillat and Teske, Zeitschrift für anorganische und allgemeine Chemie 620, 1307, 1994; COD 1535315). The relaxed volume is 9.4% larger. In the measured cell, the relaxed fractional coordinates put every atom within 0.08 Å of its measured place."], "notes_on_the_results": {"notes": ["Relaxed PbCu₂O₂: space group C2/c, 10 atoms in the primitive cell, 16.49 Å³ per atom, 7.38 g/cm³", "Neighbours: Pb has 4 O (2 at 2.30 and 2 at 2.58 Å, the nearest two 89° apart) [PbO₄, all to one side, with angles of 81, 88, 89 and 164°]. Cu1 has 2 O at 1.88 Å (180° apart). Cu2 has 2 O at 1.87 Å (180° apart). O has 2 Cu at 1.87 and 1.88 Å (107° apart) and 2 Pb at 2.30 and 2.58 Å. The shortest Cu–Cu distance is 3.02 Å, Pb–Cu 3.45 Å and Pb–Pb 3.73 Å.", "Formation energy: −0.920 eV per atom, from fcc Pb (space group Fm-3m), fcc Cu (space group Fm-3m) and O₂ molecules.", "Magnetism: no moments survive from a start with parallel spins.", "Band gap (LAK): 1.07 eV, indirect, from the zone-boundary point k = (0.5, 0.5, 0) to the zone-boundary point k = (0, 1, 0). The least direct gap is 1.10 eV, at the zone-boundary point k = (0, 1, 0). Spin–orbit coupling, which is left out, may narrow or close this gap. In our tests on 186 insulators with lead, pooled over methods from PBE and r²SCAN to hybrids and G₀W₀, it took 0.3 eV off the gap in the median, and up to 1.4. Here k is in the reciprocal axes of the conventional cell."]}, "run_times": {"this_calculation": ["VASP, LAK single point (10 atoms, 32 k-points, spin-polarised, light settings): 4.0 min on 4 vCPUs (AMD EPYC).", "VASP, LAK single point (10 atoms, 5×5×5 k-mesh): 97 s on 16 vCPUs (AMD EPYC).", "The learned potential PET-OMat, finite-difference Hessian to precondition DFT's relaxation (10 atoms): 9 s on 4 vCPUs (AMD EPYC).", "VASP, LAK relaxation (10 atoms, 4×4×4 k-mesh, 6 steps): 6.9 min on 16 vCPUs (Intel Xeon).", "VASP, LAK single point with band energies (10 atoms, 60 k-points, bands at 190 k-points): 5.2 min on 16 vCPUs (Intel Xeon).", "Together these used 3.9 vCPU-hours."]}}